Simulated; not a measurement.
{"formula": "Ca3Ga3SbSi2O14", "space_group": "P321", "property": "infrared spectrum", "method": {"name": "r²SCAN, from the harmonic vibrations at Γ and the Born charges", "program": "dft", "known_error": "In our tests of r²SCAN on 200 measured infrared and Raman lines of 41 crystals, half of the frequencies were within 1.6% and nine in ten within 7%, soft ones worst, but no intensity was compared with a measurement."}, "notes": ["By symmetry, the optical modes are 10A1, seen in Raman spectra alone; 12A2, seen in infrared spectra alone; and 22E, seen in both Raman and infrared spectra.", "Only a few kinds of bond are examined in naming a mode's motion, so it may also stretch others.", "The lines are at their harmonic, transverse frequencies. Stability away from Γ wasn't calculated. Intensities are areas, averaged over directions and for a mole of the formula as it's written. A relative one has the largest as 100, and is null where symmetry forbids the line. Brackets give the direction of the field that is absorbed. Only the main shares of the kinetic energy are given.", "The values leave out spin–orbit coupling.", "The remaining notes are on the crystal's structure and ground state.", "The gap in r²SCAN is typically 20 to 30% too narrow, by our tests."], "caution": "Some of these results are doubtful; see the notes after them.", "values": {"infrared_active_lines": 34, "strongest_line_cm-1": 878, "its_intensity_km_per_mol": 2162, "total_intensity_km_per_mol": 14475, "highest_polar_longitudinal_frequency_cm-1": 1037, "lines": [{"frequency_cm-1": 35, "symmetry": "A2 (∥ c)", "relative_intensity": 8, "raman_active": false, "kinetic_energy": "O 77%, Ca 19%", "motion": "turns SiO₄ groups"}, {"frequency_cm-1": 73, "symmetry": "E (⊥ c)", "relative_intensity": 35, "raman_active": true, "kinetic_energy": "Ca 75%, O 20%"}, {"frequency_cm-1": 109, "symmetry": "A2 (∥ c)", "relative_intensity": 3, "raman_active": false, "kinetic_energy": "O 45%, Ga 19%, Sb 16%"}, {"frequency_cm-1": 113, "symmetry": "E (⊥ c)", "relative_intensity": 0, "raman_active": true, "kinetic_energy": "Ga 56%, O 26%"}, {"frequency_cm-1": 144, "symmetry": "A2 (∥ c)", "relative_intensity": 9, "raman_active": false, "kinetic_energy": "Ca 49%, O 28%, Ga 20%"}, {"frequency_cm-1": 147, "symmetry": "E (⊥ c)", "relative_intensity": 6, "raman_active": true, "kinetic_energy": "O 37%, Ca 33%, Ga 29%"}, {"frequency_cm-1": 160, "symmetry": "E (⊥ c)", "relative_intensity": 3, "raman_active": true, "kinetic_energy": "O 52%, Si 17%"}, {"frequency_cm-1": 162, "symmetry": "A1", "relative_intensity": null, "raman_active": true, "kinetic_energy": "Ca 37%, Ga 36%, O 22%"}, {"frequency_cm-1": 170, "symmetry": "E (⊥ c)", "relative_intensity": 0, "raman_active": true, "kinetic_energy": "O 50%, Sb 23%"}, {"frequency_cm-1": 199, "symmetry": "A1", "relative_intensity": null, "raman_active": true, "kinetic_energy": "O 72%, Si 16%"}, {"frequency_cm-1": 200, "symmetry": "A2 (∥ c)", "relative_intensity": 2, "raman_active": false, "kinetic_energy": "O 33%, Ca 32%, Ga 21%"}, {"frequency_cm-1": 212, "symmetry": "E (⊥ c)", "relative_intensity": 2, "raman_active": true, "kinetic_energy": "O 41%, Ca 30%, Ga 24%"}, {"frequency_cm-1": 228, "symmetry": "E (⊥ c)", "relative_intensity": 47, "raman_active": true, "kinetic_energy": "Ca 56%, O 36%"}, {"frequency_cm-1": 237, "symmetry": "E (⊥ c)", "relative_intensity": 9, "raman_active": true, "kinetic_energy": "Ga 51%, O 24%, Ca 24%"}, {"frequency_cm-1": 239, "symmetry": "A1", "relative_intensity": null, "raman_active": true, "kinetic_energy": "Ca 43%, O 38%, Ga 17%"}, {"frequency_cm-1": 248, "symmetry": "A2 (∥ c)", "relative_intensity": 8, "raman_active": false, "kinetic_energy": "Ga 50%, Ca 23%, O 17%"}, {"frequency_cm-1": 263, "symmetry": "A1", "relative_intensity": null, "raman_active": true, "kinetic_energy": "O 71%"}, {"frequency_cm-1": 273, "symmetry": "E (⊥ c)", "relative_intensity": 7, "raman_active": true, "kinetic_energy": "O 71%, Ga 25%"}, {"frequency_cm-1": 305, "symmetry": "E (⊥ c)", "relative_intensity": 8, "raman_active": true, "kinetic_energy": "O 66%, Ca 19%"}, {"frequency_cm-1": 311, "symmetry": "A2 (∥ c)", "relative_intensity": 8, "raman_active": false, "kinetic_energy": "O 40%, Ca 31%"}, {"frequency_cm-1": 317, "symmetry": "E (⊥ c)", "relative_intensity": 0, "raman_active": true, "kinetic_energy": "O 78%"}, {"frequency_cm-1": 334, "symmetry": "E (⊥ c)", "relative_intensity": 7, "raman_active": true, "kinetic_energy": "O 77%"}, {"frequency_cm-1": 339, "symmetry": "A2 (∥ c)", "relative_intensity": 25, "raman_active": false, "kinetic_energy": "Sb 38%, O 27%, Ga 20%"}, {"frequency_cm-1": 357, "symmetry": "A1", "relative_intensity": null, "raman_active": true, "kinetic_energy": "O 66%, Ga 28%"}, {"frequency_cm-1": 453, "symmetry": "E (⊥ c)", "relative_intensity": 47, "raman_active": true, "kinetic_energy": "O 77%, Si 17%", "motion": "bends SiO₄ groups"}, {"frequency_cm-1": 460, "symmetry": "E (⊥ c)", "relative_intensity": 0, "raman_active": true, "kinetic_energy": "O 87%", "motion": "bends SiO₄ groups"}, {"frequency_cm-1": 507, "symmetry": "E (⊥ c)", "relative_intensity": 0, "raman_active": true, "kinetic_energy": "O 94%"}, {"frequency_cm-1": 547, "symmetry": "E (⊥ c)", "relative_intensity": 63, "raman_active": true, "kinetic_energy": "O 76%"}, {"frequency_cm-1": 550, "symmetry": "A2 (∥ c)", "relative_intensity": 3, "raman_active": false, "kinetic_energy": "O 84%"}, {"frequency_cm-1": 567, "symmetry": "E (⊥ c)", "relative_intensity": 6, "raman_active": true, "kinetic_energy": "O 67%, Si 21%", "motion": "bends SiO₄ groups"}, {"frequency_cm-1": 580, "symmetry": "A1", "relative_intensity": null, "raman_active": true, "kinetic_energy": "O 98%"}, {"frequency_cm-1": 612, "symmetry": "E (⊥ c)", "relative_intensity": 1, "raman_active": true, "kinetic_energy": "O 77%"}, {"frequency_cm-1": 617, "symmetry": "A2 (∥ c)", "relative_intensity": 53, "raman_active": false, "kinetic_energy": "O 78%", "motion": "bends SiO₄ groups"}, {"frequency_cm-1": 620, "symmetry": "A1", "relative_intensity": null, "raman_active": true, "kinetic_energy": "O 81%, Si 15%", "motion": "bends SiO₄ groups"}, {"frequency_cm-1": 660, "symmetry": "E (⊥ c)", "relative_intensity": 62, "raman_active": true, "kinetic_energy": "O 91%", "motion": "stretches Ga–O"}, {"frequency_cm-1": 668, "symmetry": "A2 (∥ c)", "relative_intensity": 51, "raman_active": false, "kinetic_energy": "O 88%", "motion": "stretches Ga–O"}, {"frequency_cm-1": 736, "symmetry": "E (⊥ c)", "relative_intensity": 0, "raman_active": true, "kinetic_energy": "O 92%", "motion": "stretches Ga–O"}, {"frequency_cm-1": 756, "symmetry": "A1", "relative_intensity": null, "raman_active": true, "kinetic_energy": "O 98%", "motion": "stretches Ga–O"}, {"frequency_cm-1": 878, "symmetry": "E (⊥ c)", "relative_intensity": 100, "raman_active": true, "kinetic_energy": "O 64%, Si 36%", "motion": "stretches Si–O antisymmetrically"}, {"frequency_cm-1": 886, "symmetry": "A2 (∥ c)", "relative_intensity": 6, "raman_active": false, "kinetic_energy": "O 97%", "motion": "stretches Si–O symmetrically"}, {"frequency_cm-1": 889, "symmetry": "A1", "relative_intensity": null, "raman_active": true, "kinetic_energy": "O 97%", "motion": "stretches Si–O symmetrically"}, {"frequency_cm-1": 932, "symmetry": "E (⊥ c)", "relative_intensity": 39, "raman_active": true, "kinetic_energy": "O 66%, Si 34%", "motion": "stretches Si–O antisymmetrically"}, {"frequency_cm-1": 995, "symmetry": "A2 (∥ c)", "relative_intensity": 50, "raman_active": false, "kinetic_energy": "O 56%, Si 44%", "motion": "stretches Si–O antisymmetrically"}, {"frequency_cm-1": 996, "symmetry": "A1", "relative_intensity": null, "raman_active": true, "kinetic_energy": "O 57%, Si 42%", "motion": "stretches Si–O antisymmetrically"}]}, "structure": {"cell": {"a": 8.099, "c": 4.994}, "sites": [["Ca", "3e", 0.4265, 0, 0], ["Ga", "3f", 0.7467, 0, 0.5], ["Sb", "1a", 0, 0, 0], ["Si", "2d", "1/3", "2/3", 0.4512], ["O", "2d", "1/3", "2/3", 0.7712], ["O", "6g", 0.0857, 0.2256, 0.7661], ["O", "6g", 0.156, 0.68, 0.3128]], "relaxed_in": "r²SCAN", "starting_structure": "a calculated one from the Materials Cloud three-dimensional crystals database, as copied in the data set Massive Atomic Diversity"}, "ground_state": {"method": "r²SCAN", "program": "dft", "energy_above_hull_meV_per_atom": 0, "magnetic_order": "none"}, "notes_on_the_results": {"notes": ["The Born charges, as means over directions and each element's atoms, are 2.49 for Ca, 2.89 for Ga, 4.30 for Sb, 3.03 for Si and −1.89 for O. A line's dipole needn't follow from the mean Born charges, since their principal values run from −2.62 to −1.39 for O.", "The polar mode at 35 cm⁻¹ is so soft that a small error in the forces would move it far."]}, "run_times": {"this_property": ["r²SCAN DFPT Γ-point phonons, permittivity and Born charges with their ground state (23 atoms, 36 k-points, further k-points of its own for the field's response): 59 s on 16 vCPUs (AMD EPYC)."]}}